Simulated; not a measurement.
{"formula": "CoAl6Ge2", "space_group": "P-62m", "property": "Bader charges", "method": {"name": "r²SCAN, with Bader's analysis of the density", "program": "our DFT code", "known_error": "In our tests on over 100 crystals, our DFT code's and VASP's mean charges of an element differed by 0.01 e in the median, and by about 0.3 e at most, in perchlorates, where our DFT code's match a calculation with all the electrons."}, "notes": ["Sites are numbered by element in the order of the structure's list, and are given only where an element's atoms differ by 0.05 e or more.", "A Bader charge is not an oxidation state: in a salt it's usually smaller, and in an alloy it also counts how the atoms share the space.", "Our own script averages the atoms' charges, and gives any maximum of the density on a bond between two like atoms of a non-metal or metalloid to those atoms.", "Electrons between the atoms, as in an electride, count as an atom's unless the density has a maximum there.", "The remaining notes are on the crystal's structure and ground state.", "r²SCAN puts the magnetic metals Cr, Fe and Co too low in energy beside many of their compounds, so one that has been made can seem unstable, most of all where that element is among its competing phases."], "structure": {"cell": {"a": 6.615, "c": 3.74}, "sites": [["Co", "1a", 0, 0, 0], ["Al", "3f", 0.3665, 0, 0], ["Al", "3g", 0.7607, 0, 0.5], ["Ge", "2d", "1/3", "2/3", 0.5]], "relaxed_in": "r²SCAN", "starting_structure": "a calculated one from the Alexandria database"}, "values": {"mean_charges_e": {"Co": -4.7, "Al": 1.53, "Ge": -2.24}, "charges_of_unlike_sites_e": {"Al1": 1.32, "Al2": 1.74}, "mean_basin_volumes_Å3": {"Co": 30.9, "Al": 9.0, "Ge": 28.3}}, "ground_state": {"method": "r²SCAN", "program": "our DFT code", "energy_above_hull_meV_per_atom": 65, "magnetic_order": "none"}, "run_times": {"this_property": ["Our DFT code, r²SCAN single point with Bader charges (9 atoms, 832 k-points): 27 s on 4 vCPUs (AMD EPYC)."]}}